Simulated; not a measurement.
{"formula": "Ba3RuO6", "space_group": "C2/m", "property": "altermagnetism and spin splitting", "method": {"name": "r²SCAN", "program": "dft", "known_error": "Its classing of a given order agreed with a second analysis for all 137 antiferromagnets in our tests, so it is as sure as the calculated order and structure."}, "notes": ["These values belong to the calculated collinear order, which may well not be the real one, and another order would have others.", "The remaining notes are on the crystal's structure and ground state.", "Without a U, r²SCAN can turn an insulating oxide or halide with moments into a metal.", "r²SCAN can give a metal moments that are too large, or that the real one lacks, and can choose the wrong order."], "caution": "The crystal's structure or ground state is in some doubt; see the notes after the results.", "structure": {"cell": {"a": 10.41, "b": 6.051, "c": 6.327, "beta": 123.18}, "sites": [["Ba", "2a", 0, 0, 0], ["Ba", "4i", 0.2393, 0, 0.7227], ["Ru", "2d", 0, 0.5, 0.5], ["O", "4i", 0.2955, 0, 0.2083], ["O", "8j", 0.0558, 0.2745, 0.3479]], "relaxed_in": "r²SCAN", "starting_structure": "a calculated one from the Alexandria database"}, "values": {"is_altermagnet": false, "largest_spin_moment_within_a_sphere_μB": 1.07}, "ground_state": {"method": "r²SCAN", "program": "dft", "energy_above_hull_meV_per_atom": 58, "magnetic_order": "antiferromagnetic", "kind_of_order_is_decided_in_this_method": false}, "notes_on_the_results": {"notes": ["In the calculated order, spins are parallel out to 6.05 Å, and opposed in all of the Ru–Ru pairs at 6.33 Å and in all at 6.34 Å. The real crystal's pattern can be another.", "It isn't an altermagnet, since a translation takes one spin's atoms to the other's, which makes the two spins' bands the same at every k-point. None of the orders that were searched is one.", "The remaining notes are on the crystal's structure and ground state.", "The magnetic order is undecided, since the lowest states are too close to rank with confidence.", "The ground state leaves out spin–orbit coupling, which is strong on Ru, and can change or remove the moments, and with them the order and any gap."]}}